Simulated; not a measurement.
{"formula": "Ca2Pt4GeSi3", "space_group": "P-4m2", "property": "orbital make-up of the electronic states", "method": {"name": "r²SCAN, with Löwdin's projections of the states", "program": "our DFT code", "known_error": "In our tests on 61 crystals, our DFT code and VASP agreed within 0.05 eV on a centre and 1 point on a share nine times in ten, but another choice of orbitals often changes a share by 10 to 60% of itself, and typically moves a centre by 0.1 eV, or by 0.3 for an early metal's d and 0.7 for a metal's p."}, "notes": ["Our DFT code projects the states on free atoms' orbitals, made orthogonal by Löwdin's method, and our own script averages over energy, so counts and shares are approximate.", "A shell's centre is the mean energy of the middle 80% of its filled states, over all its element's atoms, and its marks are the means around their 10% and 90% points. Its count includes its share of the bonds, so a formally empty shell has one too.", "Energies are from the Fermi level, and states are counted down to −12 eV, or −17 for Ge 4s, Ge 4p and Si 3p. A shell may have gaps between its marks, so its centre is a mean and needn't be a level. Weight in a distant band can pull a mark far out, and the centre too.", "Densities of states are of both spins, and are converged to about 5%, except beside narrow peaks and in dips. Those at the Fermi level are averaged over about 0.1 eV, so beside a steep edge they take in its tail.", "The rest of the states lies in shells that aren't named, such as most elements' outer s, or in no orbital, as between the atoms. Most metals' empty p shells aren't projected on, so their neighbours' counts and shares take in part of that weight.", "The empty d shell of Ca is projected on for the shares, and not for the counts.", "The d shell of Ca is wide enough to take in part of the neighbours' states, so its weight at the Fermi level can be too high.", "These states are calculated without spin–orbit coupling, which would split Pt 5d."], "values": {"filled_shells": {"Pt 5d": {"electrons_per_atom": 9.0, "centre_eV": -4.31, "lower_mark_eV": -6.4, "upper_mark_eV": -2.2}, "Ge 4s": {"electrons_per_atom": 1.5, "centre_eV": -9.39, "lower_mark_eV": -11.8, "upper_mark_eV": -2.6}, "Ge 4p": {"electrons_per_atom": 3.0, "centre_eV": -4.06, "lower_mark_eV": -8.0, "upper_mark_eV": -0.6}, "Si 3p": {"electrons_per_atom": 3.0, "centre_eV": -4.1, "lower_mark_eV": -7.0, "upper_mark_eV": -0.6}}, "states_at_the_fermi_level_per_eV_per_atom": 0.39, "mean_states_per_eV_per_atom_in_ranges_from_the_fermi_level": {"−1.5 to 0 eV": 0.42, "−0.3 to 0 eV": 0.49, "0 to 0.3 eV": 0.36, "0 to 1.5 eV": 0.36}, "shares_at_the_fermi_level_percent": {"Pt 5d": 31, "Si 3p": 31, "Ca 3d": 16, "Ge 4p": 8, "Ge 4s": 1, "the rest": 13}, "states_at_the_fermi_level_per_eV_per_atom_of_its_element": {"Ca 3d": 0.32, "Pt 5d": 0.3, "Ge 4s": 0.029, "Ge 4p": 0.3, "Si 3p": 0.4}}, "structure": {"cell": {"a": 4.223, "c": 9.932}, "sites": [["Ca", "2g", 0, 0.5, 0.2528], ["Pt", "1a", 0, 0, 0], ["Pt", "1b", 0.5, 0.5, 0], ["Pt", "2g", 0, 0.5, 0.6313], ["Ge", "1c", 0.5, 0.5, 0.5], ["Si", "1d", 0, 0, 0.5], ["Si", "2g", 0, 0.5, 0.872]], "relaxed_in": "r²SCAN", "starting_structure": "a calculated one from the Alexandria database"}, "ground_state": {"method": "r²SCAN", "program": "our DFT code", "energy_above_hull_meV_per_atom": 8, "magnetic_order": "none"}, "notes_on_the_results": {"notes": ["Within 1.5 eV of the Fermi level the density of states, per eV and atom and averaged over about 0.1 eV, is highest (0.59) at −0.30 eV. Within 1.5 eV of the Fermi level it is lowest (0.23) at the upper end of that range."]}, "run_times": {"this_property": ["Our DFT code, r²SCAN single point with density of states, 2 runs (10 atoms, 324 k-points, 1,792-point k-mesh for the density of states): 22 to 26 s each on 16 vCPUs (AMD EPYC).", "Of these, the runs added for the analysis of the shells (methods run: r²SCAN) used 6.9 vCPU-minutes.", "Of these, the runs added for the analysis of the Fermi level (methods run: r²SCAN) used 5.9 vCPU-minutes.", "A calculation may also rest on runs that weren't added for it."]}}